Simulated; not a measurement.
{"formula": "Na3YF8", "space_group": "Immm", "property": "relaxed structure and formation energy", "method": {"name": "r²SCAN", "program": "dft", "known_error": "On oxides and halides in our tests, it missed measured formation enthalpies by 0.07 eV per atom and volumes by 1% on average. Its competing phases and elements may have used any of our builds. Put on one zero, their energies agreed within 0.13 meV per atom in nine of ten, but about one magnetic run in fifty ended in another state."}, "notes": ["A learned potential took the relaxation's first steps, and DFT finished it. No distortion of lower symmetry was looked for, except any that an order of spins or orbitals brings, so the crystal may be unstable against one.", "The hull is built from a list of measured and predicted phases of these elements, in the same method. Most of those were relaxed by a learned potential and then loosely by DFT, which in a few left the potential's cell as it was.", "In our tests the cohesive energies of 22 transition metals missed by 0.4 eV per atom on average, and a compound carries its elements' errors in proportion.", "The states at the Fermi level are averaged over about 0.1 eV.", "A label such as Na1 counts that element's sites, in the structure's order.", "The formation energy is relative to bcc Na, hcp Y (ferromagnetic in r²SCAN, unlike the real metal; the moments lower that metal by about 40 meV per Y atom) and F₂ molecules.", "Our list of phases has no other structure of this formula, so none was compared.", "r²SCAN can give a metal moments that are too large, or that the real one lacks, and can choose the wrong order."], "caution": "Some of these results are doubtful; see the notes after them.", "structure": {"cell": {"a": 4.815, "b": 5.696, "c": 11.339}, "sites": [["Na", "2a", 0, 0, 0], ["Na", "4j", 0.5, 0, 0.2444], ["Y", "2c", 0.5, 0.5, 0], ["F", "16o", 0.2473, 0.2387, 0.38]], "relaxed_in": "r²SCAN", "before_relaxation": {"source": "a calculated one from the Alexandria database", "space_group": "I4/mmm", "cell": {"a": 5.42, "c": 11.425}, "sites": [["Na", "2a", 0, 0, 0], ["Na", "4d", 0, 0.5, 0.25], ["Y", "2b", 0, 0, 0.5], ["F", "16m", 0.2395, 0.2395, 0.381]]}}, "values": {"formation_energy_eV_per_atom": -2.92, "energy_above_hull_meV_per_atom": 77, "cohesive_energy_eV_per_atom": 4.12, "band_gap_eV": 0.0, "states_at_fermi_level_per_eV_per_atom": 0.17, "unenhanced_sommerfeld_coefficient_mJ_per_K2_per_mol_of_atoms": 0.41, "density_g_per_cm3": 3.31, "volume_Å3_per_atom": 12.96, "magnetic_order": "antiferromagnetic", "kind_of_order_is_decided_in_this_method": false, "net_moment_μB_per_formula_unit": 0.0, "dimensions_of_bonding": 3, "is_polar": false, "nearest_neighbours_Å": {"Y–F": 2.26, "Na–F": 2.36}, "neighbours": {"Na1": "8 F at 2.36 Å [NaF₈ cube]", "Na2": "8 F (4 at 2.37 and 4 at 2.39 Å) [NaF₈ cube]", "Y": "8 F at 2.26 Å [YF₈ cube]", "F": "1 Y at 2.26 Å and 3 Na (1 at 2.36, 1 at 2.37 and 1 at 2.39 Å)"}, "shortest_distances_of_other_pairs_Å": {"Na–Na": 3.67, "Na–Y": 3.73}, "lowest_mixture_of_other_formulas": [{"formula": "NaYF4", "space_group": "P3", "share_of_atoms": 0.5, "formation_energy_eV_per_atom": -4.011, "structure_is_from": "the Materials Project"}, {"formula": "NaF", "space_group": "Fm-3m", "share_of_atoms": 0.333, "formation_energy_eV_per_atom": -2.951, "structure_is_from": "the Materials Project"}, {"formula": "F2", "space_group": "C2/c", "share_of_atoms": 0.167, "formation_energy_eV_per_atom": -0.048, "structure_is_from": "the Materials Project"}], "energy_above_that_mixture_meV_per_atom": 77}, "notes_on_the_results": {"notes": ["The crystal's relaxation began in space group I4/mmm with 12 atoms in the primitive cell, and didn't keep that symmetry.", "Through its 8 F, each Na shares edges with 8 Na and 4 Y. Through its 8 F, Y shares edges with 12 Na.", "The magnetic order is undecided, since the lowest states are too close to rank with confidence.", "The crystal's carriers and moments are those of holes in its anions' p bands. A functional without exact exchange spreads such holes too far, and so can a hybrid on the same symmetric structure. A real crystal would probably trap them, on single anions or in bonds between two, and not be a magnetic metal."]}, "run_times": {"relaxation_and_ground_state": ["The learned potential PET-MAD, first guess at the structure, which DFT may not use (12 atoms): 14 s on 4 vCPUs (AMD EPYC).", "r²SCAN single point, 28 runs: from 3 s (12 atoms, 147 k-points, light settings) to 16 s (12 atoms, 147 k-points, spin-polarised, light settings) on 4 vCPUs, summing to 4.0 min.", "r²SCAN single point, 12 runs (spin-polarised): from 5 s (24 atoms, 64 k-points, light settings) to 24 s (12 atoms, 147 k-points, light settings) on 16 vCPUs, summing to 2.4 min.", "r²SCAN relaxation, 10 runs (spin-polarised): from 9 s (12 atoms, 245 k-points, 6 steps) to 39 s (24 atoms, 120 k-points, 5 steps) on 16 vCPUs, summing to 2.8 min.", "r²SCAN single point with band energies (12 atoms, 600 k-points, bands at 348 k-points, spin-polarised): 12 s on 16 vCPUs (AMD EPYC).", "Together these used 1.7 vCPU-hours."]}}